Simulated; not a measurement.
{"material": "amorphous SiO₂/largely crystalline HfO₂ with an oxide layer of 75% Y and 25% Tl", "family": "dipole layers between amorphous silica and largely crystalline hafnia", "design": {"dopant": "Tl", "codopant": "Y", "share": 75}, "added_cations_1e14_per_cm2": {"Tl": 1.81, "Y": 5.44}, "method": "Learned potentials made this structure. NEP89 quenched the two films, and PET-MAD relaxed them, and then, with every mass set to 25 u, melted the middle of the stack at 5000 K, held it at 3200 K for 4.5 ps, cooled it to 1400 K in 9 ps and then to 100 K, and relaxed it. r²SCAN at 500 eV (PAW, Γ point, dipole correction) then relaxed it for up to 12 steps, towards 0.12 eV/Å. Atoms tagged 0 stayed where the potentials put them, and those tagged 2 moved as one body. The undoped stacks' and crystalline oxides' values were calculated beforehand in the DFT code, with the same PAW files. A threshold shift is the vacuum step of a blank, which is the same stack with a layer of HfO₂, less this stack's.", "check_against_measurements": "This method missed its check: for six elements, differences between mean shifts were 0.32 V off, where 0.25 was allowed and predicting no change gives 0.44. That supports a large change's direction, and not its size. The other quantities are unchecked. No measured shift was compared for Tl. Measured with Y alone, in other stacks: −0.14 V for 0.1 nm of its oxide, and −0.22 V for 0.7 nm (Zheng et al., IEEE Transactions on Electron Devices, 2022).", "limits": "There is no silicon channel, gate metal or fixed charge, and the layer was put at the interface by hand. The potentials have no explicit long-range electrostatics. PET-MAD's energies favour large dipoles more than r²SCAN's do, so it probably exaggerates differences between layers. The slab's free faces can set its gap. The melt's height is fixed by an assumed volume for each oxide, which the added thickness mostly repeats.", "note": "This is one small glass. Its step scatters from glass to glass by 0.6 to 1.2 V, depending on the layer, so only the mean of many is a prediction. A state's shares are as the DFT code divides it among the atoms, and another division would give other shares.", "zero_of_the_shifts": "The blank only adds HfO₂ to HfO₂, which should shift nothing, yet its vacuum step lies 0.26 ± 0.05 V from that of the stack with no layer, for an unknown cause. So the zero of these shifts is unsure by about that much, and those from the blank were mostly more negative than the measured ones.", "threshold_shift_of_all_cells_V": {"mean": -0.614, "standard_error": 0.071, "cells": 126, "mean_from_the_stack_with_no_layer": -0.345}, "r2SCAN": {"vacuum_step_hafnia_less_silica_eV": -0.612, "slab_gap_eV": 4.098, "highest_filled_state_shares": {"O": 0.61, "Si": 0.01, "Hf": 0.03, "Tl": 0.33, "Y": 0.01}, "lowest_empty_state_shares": {"O": 0.46, "Si": 0.06, "Hf": 0.1, "Tl": 0.34, "Y": 0.04}, "threshold_shift_V": -0.339, "largest_force_left_eV_per_angstrom": 0.07, "dopants": {"Tl": {"effective_coordination_number": 3.23, "oxygen_bond_angstrom": 2.574, "share_of_its_oxygens_on_Si": 0.43, "share_of_its_oxygens_on_Hf": 0.71}, "Y": {"effective_coordination_number": 5.46, "oxygen_bond_angstrom": 2.26, "share_of_its_oxygens_on_Si": 0.37, "share_of_its_oxygens_on_Hf": 0.63}}, "Si_O_Si_bridges": 44, "oxygens_on_one_Si": 8, "O_O_bonds": 0}, "structure_from_the_learned_potentials": {"cell_angstrom": [10.5, 10.5, 29.0], "elements": "O O O O Si O O Si O O O Si O O Si O O Si O O O O O O O O O O Si O Si O Si O O Si O Si O O O O Si O Si O O Si O O Si Si Si O O Si O O O O O Si Si O Si Si O Si Si Si O O O O O O O O O O Hf Hf Hf Hf Hf O Hf O O Hf Hf O O O O O O O O Hf O O O Hf Hf O Hf O O Hf Hf O Hf O O Hf O O O O O O Hf O O Hf Hf Hf O O Hf Hf Hf O Hf O O O O O O O O O O Tl O Y Y O O Y Y O Y Y O Tl O O O O", "tags": "010000101011000010001100101101100111011101101010101010001111111000110110212121212221211122121222221122121221111222212111122112112111222211111221111111111111111111", "positions_angstrom": [[1.927, 1.31, 7.594], [7.768, 9.263, 13.019], [3.949, 4.829, 5.823], [0.362, 1.265, 5.473], [1.901, 1.433, 5.961], [4.692, 8.739, 5.339], [4.72, 3.627, 13.245], [2.369, 4.428, 5.953], [0.89, 6.341, 11.641], [0.579, 6.617, 7.397], [9.876, 7.587, 9.94], [1.871, 7.488, 12.246], [9.398, 4.539, 7.174], [5.057, 4.369, 8.024], [8.849, 8.543, 6.019], [2.846, 0.21, 5.447], [2.65, 3.05, 11.743], [0.757, 1.27, 8.711], [10.086, 7.746, 5.298], [2.122, 8.178, 5.818], [0.0, 3.376, 12.156], [6.031, 6.751, 11.626], [7.41, 8.107, 5.386], [7.438, 3.297, 8.399], [5.437, 2.397, 9.899], [5.612, 6.641, 6.633], [4.747, 7.984, 9.598], [3.488, 7.13, 11.926], [5.364, 5.053, 6.593], [1.227, 0.946, 11.944], [3.559, 1.729, 15.679], [6.166, 9.104, 7.457], [8.04, 3.655, 6.922], [9.964, 2.443, 18.875], [10.496, 5.088, 9.503], [8.517, 7.984, 9.142], [9.86, 1.13, 7.906], [3.753, 2.454, 12.777], [2.451, 8.364, 16.453], [0.882, 2.438, 9.806], [2.357, 2.89, 5.4], [7.81, 9.125, 10.071], [7.168, 5.993, 10.683], [6.804, 4.389, 6.112], [10.118, 6.144, 10.667], [1.598, 4.3, 7.409], [1.623, 8.928, 11.54], [5.981, 8.136, 6.149], [7.088, 0.736, 11.334], [1.528, 5.65, 5.198], [5.564, 0.995, 10.716], [9.491, 1.085, 6.319], [6.047, 3.658, 9.137], [8.904, 10.156, 5.867], [3.611, 9.394, 7.645], [0.962, 7.053, 5.88], [2.652, 0.514, 16.28], [0.831, 10.364, 9.539], [7.461, 6.74, 9.271], [4.633, 1.239, 12.06], [3.232, 3.105, 16.473], [8.011, 9.892, 11.503], [4.855, 7.913, 11.228], [8.875, 8.168, 7.593], [4.966, 9.235, 8.536], [0.256, 5.11, 7.912], [5.277, 9.255, 11.911], [0.68, 10.167, 11.121], [3.306, 9.262, 6.045], [1.121, 2.54, 11.445], [5.172, 0.006, 9.5], [8.444, 2.309, 6.099], [2.543, 6.663, 23.74], [2.617, 0.161, 20.145], [2.539, 1.413, 23.743], [2.27, 2.558, 19.364], [6.04, 9.103, 23.798], [0.191, 7.354, 17.533], [4.288, 1.453, 21.788], [7.809, 0.487, 17.892], [9.541, 5.292, 22.268], [4.291, 2.706, 23.372], [0.792, 7.955, 23.37], [8.148, 6.185, 15.917], [7.79, 7.956, 23.37], [5.106, 1.338, 15.414], [0.726, 6.683, 19.397], [9.529, 5.364, 20.023], [7.79, 1.456, 21.787], [0.791, 2.705, 23.371], [0.794, 1.188, 19.664], [2.541, 9.103, 23.802], [8.424, 8.289, 15.993], [0.792, 4.177, 21.982], [0.787, 1.454, 21.786], [2.541, 3.854, 23.8], [9.54, 6.66, 23.74], [7.788, 6.705, 21.785], [9.489, 0.262, 20.182], [2.702, 9.564, 18.083], [6.039, 6.662, 23.74], [9.541, 3.851, 23.793], [8.005, 5.984, 17.904], [2.543, 0.042, 22.273], [9.321, 8.549, 14.279], [6.04, 1.413, 23.743], [6.041, 5.292, 22.269], [9.092, 4.406, 16.224], [0.953, 4.937, 17.972], [7.852, 6.851, 19.708], [4.175, 1.629, 19.721], [7.79, 9.428, 21.982], [6.041, 0.042, 22.272], [9.541, 9.1, 23.793], [6.041, 3.854, 23.797], [7.972, 1.554, 19.577], [4.289, 6.703, 21.783], [1.416, 7.736, 13.77], [9.648, 7.912, 19.796], [3.946, 5.845, 17.823], [4.305, 0.425, 18.144], [4.29, 4.176, 21.983], [4.29, 7.954, 23.37], [7.286, 8.529, 18.844], [4.6, 8.386, 18.364], [7.791, 2.706, 23.371], [6.086, 9.883, 17.98], [9.343, 4.244, 18.22], [4.291, 9.426, 21.983], [2.318, 7.962, 19.393], [2.892, 4.124, 18.214], [4.127, 6.783, 19.593], [9.542, 0.041, 22.27], [0.795, 9.428, 21.984], [2.541, 5.291, 22.27], [7.79, 4.178, 21.981], [6.094, 0.63, 20.032], [9.701, 6.585, 14.623], [4.658, 3.333, 18.941], [0.821, 10.3, 18.215], [6.323, 6.211, 15.068], [9.541, 1.409, 23.743], [0.79, 6.702, 21.786], [2.585, 5.439, 20.08], [8.65, 5.826, 11.39], [6.097, 3.518, 16.802], [7.631, 3.352, 18.882], [2.145, 9.784, 14.585], [4.738, 5.681, 13.567], [6.43, 4.615, 10.388], [4.085, 8.788, 14.332], [1.26, 6.505, 15.798], [9.408, 9.167, 17.98], [5.971, 9.244, 16.146], [5.678, 10.073, 14.088], [4.54, 7.484, 16.186], [9.638, 10.045, 11.624], [8.838, 2.932, 13.664], [2.99, 1.715, 14.061], [5.989, 6.026, 20.104], [3.281, 5.993, 15.024], [10.485, 9.885, 14.9]]}, "structure_after_r2SCAN": {"cell_angstrom": [10.5, 10.5, 29.0], "elements": "O O O O Si O O Si O O O Si O O Si O O Si O O O O O O O O O O Si O Si O Si O O Si O Si O O O O Si O Si O O Si O O Si Si Si O O Si O O O O O Si Si O Si Si O Si Si Si O O O O O O O O O O Hf Hf Hf Hf Hf O Hf O O Hf Hf O O O O O O O O Hf O O O Hf Hf O Hf O O Hf Hf O Hf O O Hf O O O O O O Hf O O Hf Hf Hf O O Hf Hf Hf O Hf O O O O O O O O O O Tl O Y Y O O Y Y O Y Y O Tl O O O O", "tags": "010000101011000010001100101101100111011101101010101010001111111000110110212121212221211122121222221122121221111222212111122112112111222211111221111111111111111111", "positions_angstrom": [[1.927, 1.31, 7.594], [7.829, 9.371, 12.92], [3.949, 4.829, 5.823], [0.362, 1.265, 5.473], [1.901, 1.433, 5.961], [4.692, 8.739, 5.339], [4.838, 3.675, 12.99], [2.369, 4.428, 5.953], [1.015, 6.333, 11.605], [0.579, 6.617, 7.397], [9.941, 7.57, 9.94], [1.986, 7.541, 12.129], [9.398, 4.539, 7.174], [5.057, 4.369, 8.024], [8.849, 8.543, 6.019], [2.846, 0.21, 5.447], [2.75, 2.999, 11.508], [0.757, 1.27, 8.711], [10.086, 7.746, 5.298], [2.122, 8.178, 5.818], [0.164, 3.267, 12.306], [6.14, 6.812, 11.58], [7.41, 8.107, 5.386], [7.438, 3.297, 8.399], [5.453, 2.407, 9.887], [5.612, 6.641, 6.633], [4.783, 7.964, 9.55], [3.611, 7.188, 11.869], [5.364, 5.053, 6.593], [1.369, 0.853, 11.875], [3.663, 1.94, 15.46], [6.166, 9.104, 7.457], [8.04, 3.655, 6.922], [10.138, 2.671, 18.44], [10.537, 5.074, 9.504], [8.586, 7.966, 9.138], [9.86, 1.13, 7.906], [3.855, 2.508, 12.585], [2.584, 8.584, 16.189], [0.815, 2.408, 9.829], [2.357, 2.89, 5.4], [7.904, 9.157, 9.998], [7.25, 5.985, 10.666], [6.804, 4.389, 6.112], [10.201, 6.133, 10.678], [1.598, 4.3, 7.409], [1.777, 8.865, 11.232], [5.981, 8.136, 6.149], [7.211, 0.795, 11.194], [1.528, 5.65, 5.198], [5.643, 0.977, 10.65], [9.491, 1.085, 6.319], [6.054, 3.672, 9.141], [8.904, 10.156, 5.867], [3.611, 9.394, 7.645], [0.962, 7.053, 5.88], [2.735, 0.754, 16.077], [0.832, 10.336, 9.449], [7.537, 6.725, 9.255], [4.728, 1.221, 12.004], [3.336, 3.353, 16.17], [8.102, 9.937, 11.41], [4.963, 7.956, 11.168], [8.875, 8.168, 7.593], [4.966, 9.235, 8.536], [0.256, 5.11, 7.912], [5.454, 9.339, 11.713], [0.788, 10.107, 11.022], [3.306, 9.262, 6.045], [1.201, 2.482, 11.438], [5.192, 0.047, 9.416], [8.444, 2.309, 6.099], [2.709, 6.943, 23.374], [2.783, 0.426, 19.782], [2.705, 1.694, 23.377], [2.437, 2.822, 19.033], [6.207, 9.383, 23.432], [0.334, 7.618, 17.218], [4.454, 1.733, 21.422], [7.958, 0.742, 17.523], [9.708, 5.572, 21.902], [4.457, 2.986, 23.006], [0.958, 8.235, 23.004], [8.259, 6.397, 15.572], [7.956, 8.236, 23.004], [5.202, 1.552, 15.169], [0.876, 6.964, 19.075], [9.708, 5.618, 19.663], [7.956, 1.736, 21.422], [0.957, 2.985, 23.005], [0.949, 1.448, 19.301], [2.708, 9.384, 23.436], [8.557, 8.457, 15.685], [0.959, 4.457, 21.616], [0.953, 1.735, 21.42], [2.708, 4.135, 23.434], [9.706, 6.94, 23.374], [7.954, 6.986, 21.42], [9.648, 0.539, 19.823], [2.858, 9.811, 17.793], [6.205, 6.942, 23.374], [9.707, 4.131, 23.428], [8.173, 6.207, 17.55], [2.71, 0.322, 21.907], [9.526, 8.752, 14.013], [6.207, 1.693, 23.377], [6.207, 5.572, 21.903], [9.262, 4.613, 15.876], [1.126, 5.216, 17.593], [8.018, 7.1, 19.346], [4.34, 1.882, 19.364], [7.957, 9.709, 21.616], [6.207, 0.322, 21.907], [9.708, 9.38, 23.428], [6.208, 4.134, 23.431], [8.136, 1.8, 19.21], [4.455, 6.983, 21.417], [1.435, 8.007, 13.57], [9.801, 8.179, 19.458], [4.12, 6.098, 17.487], [4.48, 0.683, 17.797], [4.457, 4.457, 21.617], [4.457, 8.234, 23.004], [7.452, 8.774, 18.498], [4.756, 8.648, 18.062], [7.958, 2.986, 23.005], [6.244, 10.124, 17.654], [9.515, 4.486, 17.872], [4.457, 9.707, 21.618], [2.481, 8.207, 19.095], [3.046, 4.394, 17.905], [4.297, 7.041, 19.251], [9.709, 0.322, 21.905], [0.961, 9.708, 21.618], [2.708, 5.572, 21.904], [7.957, 4.458, 21.615], [6.264, 0.887, 19.669], [9.822, 6.773, 14.308], [4.83, 3.586, 18.582], [0.964, 10.517, 17.917], [6.406, 6.401, 14.804], [9.708, 1.69, 23.377], [0.956, 6.983, 21.42], [2.75, 5.687, 19.726], [8.724, 5.806, 11.376], [6.242, 3.753, 16.52], [7.807, 3.611, 18.544], [2.238, 10.036, 14.369], [4.861, 5.7, 13.396], [6.453, 4.641, 10.377], [4.15, 9.059, 14.061], [1.355, 6.666, 15.562], [9.561, 9.425, 17.611], [6.109, 9.431, 15.843], [5.791, 10.289, 13.86], [4.634, 7.727, 15.868], [9.761, 9.948, 11.603], [9.349, 2.553, 14.101], [3.033, 1.879, 13.874], [6.158, 6.281, 19.748], [3.353, 6.201, 14.723], [10.58, 10.125, 14.774]]}, "run_times": ["melt and quench of 2 cells with the learned potential PET-MAD, 64 runs (162 atoms): 1,993 to 5,493 s each on 4 vCPUs (AMD EPYC, Intel Xeon).", "r²SCAN relaxation, 126 runs (162 atoms): 98 to 1,571 s each on 16 vCPUs (AMD EPYC, Intel Xeon).", "HSE06 single point, 3 runs (162 atoms): 834 to 1,563 s each on 16 vCPUs (Intel Xeon)."]}